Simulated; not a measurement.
{"formula": "Ca2Pd3Ge", "space_group": "R-3m", "property": "relaxed structure and formation energy", "method": {"name": "r²SCAN", "program": "dft", "known_error": "On alloys and other crystals with few anions or none in our tests, it missed measured formation enthalpies by 0.05 eV per atom and volumes by 1.5% on average."}, "notes": ["A learned potential took the relaxation's first steps, and DFT finished it. No distortion of lower symmetry was looked for, except any that an order of spins or orbitals brings, so the crystal may be unstable against one.", "The hull is built from a list of measured and predicted phases of these elements, in the same method. Most of those were relaxed by a learned potential and then loosely by DFT, which in a few left the potential's cell as it was.", "In our tests the cohesive energies of 22 transition metals missed by 0.4 eV per atom on average, and a compound carries its elements' errors in proportion.", "The states at the Fermi level are averaged over about 0.1 eV.", "Our list of phases has no other structure of this formula, so none was compared."], "values": {"formation_energy_eV_per_atom": -0.805, "energy_above_hull_meV_per_atom": 0, "cohesive_energy_eV_per_atom": 4.2, "band_gap_eV": 0.0, "states_at_fermi_level_per_eV_per_atom": 0.27, "unenhanced_sommerfeld_coefficient_mJ_per_K2_per_mol_of_atoms": 0.63, "density_g_per_cm3": 6.99, "volume_Å3_per_atom": 18.68, "magnetic_order": "none", "dimensions_of_bonding": 3, "is_polar": false, "nearest_neighbours_Å": {"Pd–Ge": 2.62, "Ca–Pd": 3.01}, "neighbours": {"Ca": "9 Pd (3 at 3.01 and 6 at 3.22 Å), 4 Ca (1 at 3.17 and 3 at 3.37 Å) and 3 Ge at 3.27 Å", "Pd": "2 Ge at 2.62 Å, 4 Pd at 2.80 Å and 6 Ca (2 at 3.01 and 4 at 3.22 Å)", "Ge": "6 Pd at 2.62 Å and 6 Ca at 3.27 Å [icosahedron]"}, "lowest_mixture_of_other_formulas": [{"formula": "Ca4Pd4Ge3", "space_group": "C2/c", "share_of_atoms": 0.458, "formation_energy_eV_per_atom": -0.847, "structure_is_by_analogy": true}, {"formula": "CaPd2", "space_group": "Fd-3m", "share_of_atoms": 0.375, "formation_energy_eV_per_atom": -0.716, "structure_is_from": "the Materials Project"}, {"formula": "CaPd2Ge", "space_group": "Pnma", "share_of_atoms": 0.167, "formation_energy_eV_per_atom": -0.793, "structure_is_from": "Alexandria"}], "energy_above_that_mixture_meV_per_atom": -17}, "structure": {"cell": {"a": 5.605, "c": 12.356}, "sites": [["Ca", "6c", 0, 0, 0.3717], ["Pd", "9d", 0.5, 0, 0.5], ["Ge", "3a", 0, 0, 0]], "relaxed_in": "r²SCAN", "before_relaxation": {"source": "a calculated one from the Materials Project", "space_group": "R-3m", "cell": {"a": 5.611, "c": 12.375}, "sites": [["Ca", "6c", 0, 0, 0.3721], ["Pd", "9d", 0.5, 0, 0.5], ["Ge", "3a", 0, 0, 0]]}}, "notes_on_the_results": {"notes": ["The formation energy is relative to fcc Ca, fcc Pd (ferromagnetic in r²SCAN, unlike the real metal; the moments lower it by about 10 meV per atom) and diamond Ge.", "The relaxed crystal is itself among the listed phases, one from the Materials Project, and the Materials Project or the COD lists a sample in its space group.", "No lower state came from starting with parallel spins.", "Its electrons could fill whole bands, but these overlap the next by at least 1.37 eV."]}, "run_times": {"relaxation_and_ground_state": ["r²SCAN single point, 5 runs (6 atoms): from 5 s (80 k-points, spin-polarised) to 27 s (7×7×7 k-mesh, spin-polarised, light settings) on 4 vCPUs, summing to 79 s.", "r²SCAN relaxation (6 atoms, 7×7×7 k-mesh, 5 steps): 37 s on 4 vCPUs (Intel Xeon).", "r²SCAN single point with band energies (6 atoms, 500 k-points, bands at 247 k-points): 33 s on 4 vCPUs (Intel Xeon).", "Together these used 9.9 vCPU-minutes."]}}